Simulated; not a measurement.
{"material": "amorphous SiO₂/largely crystalline HfO₂ with an oxide layer of 50% Al and 50% Dy", "family": "dipole layers between amorphous silica and largely crystalline hafnia", "design": {"dopant": "Al", "codopant": "Dy", "share": 50}, "added_cations_1e14_per_cm2": {"Al": 3.63, "Dy": 3.63}, "method": "Learned potentials made this structure. NEP89 quenched the two films, and PET-MAD relaxed them, and then, with every mass set to 25 u, melted the middle of the stack at 5000 K, held it at 3200 K for 4.5 ps, cooled it to 1400 K in 9 ps and then to 100 K, and relaxed it. r²SCAN in our DFT code at 500 eV (PAW, Γ point, dipole correction) then relaxed it for up to 12 steps, towards 0.12 eV/Å. Atoms tagged 0 stayed where the potentials put them, and those tagged 2 moved as one body. The undoped stacks' and crystalline oxides' values were calculated beforehand in our DFT code, with the same PAW files. A threshold shift is the vacuum step of a blank, which is the same stack with a layer of HfO₂, less this stack's. The learned potential is poor for open 4f shells, so it melted Y in place of Dy, and only the DFT relaxation tells the two apart. There Dy is trivalent, with its 4f electrons held in the core, so their levels are left out of the gap.", "check_against_measurements": "This method missed its check: for six elements, differences between mean shifts were 0.32 V off, where 0.25 was allowed and predicting no change gives 0.44. That supports a large change's direction, and not its size. The other quantities are unchecked. Measured with Al alone, in other stacks: +40 mV for each 10¹⁴/cm² (Suarez-Segovia et al., IEEE Electron Device Letters), and +0.12 V for 0.56 nm of its oxide (Zheng et al., IEEE Transactions on Electron Devices, 2022). Measured with Dy alone, in other stacks: about −0.25 V from a 1 nm cap, of which an unknown share reached the interface (Van Elshocht et al., Journal of Vacuum Science and Technology B 27, 209, 2009).", "limits": "There is no silicon channel, gate metal or fixed charge, and the layer was put at the interface by hand. The potentials have no explicit long-range electrostatics. PET-MAD's energies favour large dipoles more than r²SCAN's do, so it probably exaggerates differences between layers. The slab's free faces can set its gap. The melt's height is fixed by an assumed volume for each oxide, which the added thickness mostly repeats.", "note": "This is one small glass. Its step scatters from glass to glass by 0.6 to 1.2 V, depending on the layer, so only the mean of many is a prediction. A state's shares are as our DFT code divides it among the atoms, and another division would give other shares.", "caution": "Some of these results are doubtful; see the notes after them.", "zero_of_the_shifts": "The blank only adds HfO₂ to HfO₂, which should shift nothing, yet its vacuum step lies 0.26 ± 0.05 V from that of the stack with no layer, for an unknown cause. So the zero of these shifts is unsure by about that much, and those from the blank were mostly more negative than the measured ones. This layer's mean shift is negative from the blank and positive from the stack with no layer, so the calculation doesn't show which way it moves a threshold.", "threshold_shift_of_all_cells_V": {"mean": -0.203, "standard_error": 0.077, "cells": 127, "mean_from_the_stack_with_no_layer": 0.067}, "r2SCAN": {"vacuum_step_hafnia_less_silica_eV": -1.896, "slab_gap_eV": 4.43, "highest_filled_state_shares": {"Si": 0.01, "O": 0.95, "Hf": 0.02, "Dy": 0.01, "Al": 0.0}, "lowest_empty_state_shares": {"Si": 0.0, "O": 0.4, "Hf": 0.59, "Dy": 0.0, "Al": 0.0}, "threshold_shift_V": -0.036, "largest_force_left_eV_per_angstrom": 0.073, "dopants": {"Al": {"effective_coordination_number": 3.88, "oxygen_bond_angstrom": 1.776, "share_of_its_oxygens_on_Si": 0.57, "share_of_its_oxygens_on_Hf": 0.36}, "Dy": {"effective_coordination_number": 4.81, "oxygen_bond_angstrom": 2.226, "share_of_its_oxygens_on_Si": 0.44, "share_of_its_oxygens_on_Hf": 0.5}}, "Si_O_Si_bridges": 42, "oxygens_on_one_Si": 12, "O_O_bonds": 0}, "structure_from_the_learned_potentials": {"cell_angstrom": [10.5, 10.5, 29.0], "elements": "Si O O O O Si Si O O O Si O Si O O Si Si O Si Si O O O O O O O Si O O Si O O O O O O O Si O Si Si O O Si O Si O O O O Si O O O O Si O O O Si O O Si O O Si O O Si Si Si O Hf Hf O O O O O O O O Hf O Hf O O O O O Hf O Hf O Hf O O O O O Hf Hf O O Hf Hf O O O O O Hf Hf O O O O Hf Hf O O O O Hf Hf O O O O Hf Hf O O Hf Hf O Hf Hf O O O Hf O O Dy O Dy Dy O O O O O O O O Al Al Al O Al O Dy", "tags": "00000101101101110010101010110010110000110110010101101101111000011010010022122212111111222121212112212111221211122211112212211211122222211221221111111111111111111111", "positions_angstrom": [[2.89, 8.423, 5.986], [7.888, 6.806, 6.335], [8.286, 2.009, 7.313], [9.665, 8.575, 5.838], [4.387, 8.602, 5.411], [8.837, 0.744, 13.682], [6.776, 9.222, 8.868], [4.247, 3.444, 10.019], [0.082, 7.538, 14.237], [8.072, 8.752, 8.004], [0.89, 0.49, 12.543], [10.219, 6.043, 10.766], [1.938, 3.24, 7.053], [7.354, 10.43, 9.784], [5.738, 4.672, 15.351], [9.169, 5.062, 10.077], [1.843, 8.073, 8.528], [3.144, 2.26, 6.574], [7.037, 5.393, 12.38], [1.388, 6.0, 6.528], [6.045, 1.801, 10.778], [4.971, 0.527, 5.821], [1.909, 9.889, 11.917], [1.742, 9.541, 5.629], [5.962, 4.173, 12.794], [8.966, 5.626, 8.523], [7.778, 5.058, 10.956], [5.542, 3.457, 14.214], [0.643, 9.047, 7.986], [0.4, 2.81, 6.749], [0.191, 2.165, 10.194], [2.182, 4.626, 6.29], [4.143, 8.33, 11.629], [6.202, 2.059, 14.639], [7.006, 9.18, 5.576], [5.868, 2.868, 6.266], [1.496, 6.551, 8.06], [10.315, 5.756, 6.231], [2.732, 8.574, 12.298], [6.18, 8.114, 9.895], [8.16, 8.385, 6.41], [6.893, 0.49, 11.245], [7.959, 0.987, 12.347], [10.125, 0.452, 6.359], [8.85, 5.644, 6.899], [1.725, 2.506, 10.735], [0.329, 9.528, 6.448], [1.947, 7.929, 10.104], [4.987, 1.571, 8.325], [9.754, 3.503, 10.09], [1.853, 7.18, 12.477], [9.874, 1.693, 7.33], [10.416, 1.107, 11.398], [6.224, 9.678, 11.994], [2.157, 7.042, 5.551], [6.237, 6.848, 12.191], [5.741, 8.191, 11.453], [2.428, 5.102, 10.749], [8.014, 5.546, 13.629], [5.635, 9.435, 7.741], [4.702, 1.822, 6.732], [6.578, 3.609, 8.627], [3.113, 8.473, 7.603], [1.64, 7.316, 14.25], [10.184, 10.248, 13.439], [1.97, 3.516, 8.638], [2.651, 3.689, 10.092], [10.328, 1.296, 8.815], [8.047, 4.34, 6.435], [5.515, 2.623, 9.468], [7.188, 3.207, 7.157], [5.518, 9.542, 6.128], [3.404, 2.325, 21.761], [10.403, 0.855, 23.154], [1.622, 7.766, 18.135], [6.899, 2.324, 21.766], [5.148, 4.812, 23.531], [5.154, 7.253, 23.582], [5.117, 3.764, 19.951], [5.155, 10.062, 23.528], [0.002, 3.731, 18.224], [4.972, 8.59, 16.085], [8.628, 9.007, 19.916], [3.367, 10.416, 19.459], [3.469, 1.385, 17.994], [10.421, 5.22, 19.51], [10.4, 4.853, 21.574], [10.398, 7.576, 21.769], [10.408, 10.104, 21.57], [10.198, 1.453, 17.252], [1.656, 10.059, 23.525], [5.166, 7.841, 18.055], [3.4, 4.853, 21.576], [3.412, 5.194, 19.477], [10.401, 2.327, 21.768], [6.84, 5.183, 19.476], [10.262, 9.113, 17.856], [3.401, 7.574, 21.772], [8.649, 4.812, 23.53], [8.59, 3.745, 19.89], [6.905, 7.572, 21.763], [1.679, 2.531, 18.138], [8.588, 7.695, 18.183], [1.72, 6.281, 19.665], [1.655, 2.001, 23.578], [3.404, 0.854, 23.153], [5.152, 2.484, 18.391], [8.647, 7.257, 23.589], [6.922, 9.094, 17.921], [6.671, 1.249, 17.667], [8.642, 1.038, 19.432], [3.407, 10.099, 21.571], [6.902, 6.106, 23.158], [8.65, 3.442, 22.056], [5.113, 6.316, 19.633], [1.601, 2.696, 15.957], [1.603, 8.982, 19.849], [10.428, 6.592, 17.963], [6.9, 0.857, 23.157], [8.651, 8.692, 22.054], [6.799, 3.789, 17.993], [1.649, 4.809, 23.53], [8.655, 10.065, 23.522], [3.412, 6.546, 17.696], [8.619, 2.699, 18.11], [1.65, 8.69, 22.054], [8.095, 10.34, 14.829], [1.474, 0.99, 19.44], [3.494, 3.86, 17.852], [5.149, 2.005, 23.584], [5.15, 3.444, 22.056], [5.154, 8.69, 22.055], [1.645, 7.251, 23.584], [6.902, 10.102, 21.573], [10.396, 6.105, 23.16], [6.896, 10.394, 19.446], [1.847, 3.694, 19.893], [1.652, 3.442, 22.054], [3.398, 6.104, 23.161], [8.596, 6.25, 19.656], [8.649, 2.005, 23.583], [6.902, 4.85, 21.575], [10.294, 10.346, 19.433], [3.894, 3.212, 14.448], [2.24, 5.974, 14.82], [6.109, 0.162, 15.713], [8.956, 3.654, 16.281], [3.627, 4.983, 15.93], [7.827, 5.477, 15.69], [8.569, 7.542, 16.194], [9.534, 2.053, 14.268], [3.33, 9.156, 17.906], [1.742, 1.414, 13.514], [6.81, 6.496, 17.79], [5.19, 1.038, 19.798], [2.849, 8.577, 14.004], [5.12, 9.011, 19.81], [2.792, 1.847, 14.795], [3.316, 9.215, 15.784], [10.261, 2.539, 15.755], [3.695, 0.419, 15.395], [1.37, 6.435, 10.902], [1.721, 8.379, 16.099], [9.934, 9.03, 15.501]]}, "structure_after_r2SCAN": {"cell_angstrom": [10.5, 10.5, 29.0], "elements": "Si O O O O Si Si O O O Si O Si O O Si Si O Si Si O O O O O O O Si O O Si O O O O O O O Si O Si Si O O Si O Si O O O O Si O O O O Si O O O Si O O Si O O Si O O Si Si Si O Hf Hf O O O O O O O O Hf O Hf O O O O O Hf O Hf O Hf O O O O O Hf Hf O O Hf Hf O O O O O Hf Hf O O O O Hf Hf O O O O Hf Hf O O O O Hf Hf O O Hf Hf O Hf Hf O O O Hf O O Dy O Dy Dy O O O O O O O O Al Al Al O Al O Dy", "tags": "00000101101101110010101010110010110000110110010101101101111000011010010022122212111111222121212112212111221211122211112212211211122222211221221111111111111111111111", "positions_angstrom": [[2.89, 8.423, 5.986], [7.888, 6.806, 6.335], [8.286, 2.009, 7.313], [9.665, 8.575, 5.838], [4.387, 8.602, 5.411], [8.743, 0.898, 13.676], [6.776, 9.222, 8.868], [4.231, 3.452, 10.006], [-0.036, 7.607, 14.205], [8.072, 8.752, 8.004], [0.801, 0.623, 12.5], [10.153, 6.053, 10.753], [1.938, 3.24, 7.053], [7.34, 10.437, 9.787], [5.692, 4.978, 15.249], [9.093, 5.078, 10.067], [1.843, 8.073, 8.528], [3.144, 2.26, 6.574], [6.944, 5.498, 12.331], [1.388, 6.0, 6.528], [6.007, 1.825, 10.762], [4.971, 0.527, 5.821], [1.718, 9.993, 11.753], [1.742, 9.541, 5.629], [5.847, 4.316, 12.74], [8.966, 5.626, 8.523], [7.695, 5.123, 10.92], [5.41, 3.7, 14.202], [0.643, 9.047, 7.986], [0.4, 2.81, 6.749], [0.134, 2.21, 10.169], [2.182, 4.626, 6.29], [4.034, 8.423, 11.547], [6.07, 2.314, 14.634], [7.006, 9.18, 5.576], [5.868, 2.868, 6.266], [1.496, 6.551, 8.06], [10.315, 5.756, 6.231], [2.525, 8.63, 11.979], [6.137, 8.135, 9.884], [8.16, 8.385, 6.41], [6.845, 0.518, 11.227], [7.872, 1.053, 12.336], [10.125, 0.452, 6.359], [8.85, 5.644, 6.899], [1.679, 2.506, 10.72], [0.329, 9.528, 6.448], [1.947, 7.954, 10.121], [4.987, 1.571, 8.325], [9.695, 3.535, 10.05], [1.695, 7.207, 12.312], [9.874, 1.693, 7.33], [10.278, 1.237, 11.404], [6.135, 9.732, 11.969], [2.157, 7.042, 5.551], [6.108, 6.929, 12.172], [5.638, 8.263, 11.417], [2.405, 5.091, 10.727], [7.949, 5.697, 13.549], [5.635, 9.435, 7.741], [4.702, 1.822, 6.732], [6.578, 3.609, 8.627], [3.113, 8.473, 7.603], [1.488, 7.355, 13.973], [10.106, 10.403, 13.432], [1.97, 3.516, 8.638], [2.639, 3.667, 10.089], [10.328, 1.296, 8.815], [8.047, 4.34, 6.435], [5.502, 2.638, 9.452], [7.188, 3.207, 7.157], [5.518, 9.542, 6.128], [3.177, 2.968, 21.658], [10.176, 1.498, 23.051], [1.433, 8.361, 18.078], [6.672, 2.968, 21.663], [4.922, 5.455, 23.428], [4.927, 7.896, 23.479], [4.896, 4.344, 19.827], [4.928, 10.705, 23.424], [-0.202, 4.317, 18.089], [4.683, 8.874, 15.969], [8.387, 9.604, 19.779], [3.152, 11.013, 19.386], [3.268, 1.914, 17.88], [10.23, 5.804, 19.39], [10.173, 5.496, 21.471], [10.171, 8.219, 21.666], [10.182, 10.747, 21.467], [10.042, 1.919, 17.376], [1.429, 10.702, 23.422], [4.918, 8.368, 18.025], [3.174, 5.496, 21.472], [3.183, 5.751, 19.36], [10.174, 2.97, 21.665], [6.619, 5.75, 19.37], [10.008, 9.648, 17.716], [3.175, 8.217, 21.668], [8.422, 5.455, 23.427], [8.398, 4.354, 19.801], [6.679, 8.215, 21.66], [1.471, 3.066, 18.039], [8.347, 8.236, 18.062], [1.522, 6.883, 19.593], [1.429, 2.644, 23.474], [3.177, 1.498, 23.049], [4.95, 3.016, 18.281], [8.421, 7.9, 23.486], [6.657, 9.645, 17.747], [6.455, 1.758, 17.592], [8.396, 1.629, 19.398], [3.181, 10.742, 21.468], [6.675, 6.749, 23.055], [8.423, 4.085, 21.953], [4.877, 6.892, 19.574], [1.381, 2.923, 15.864], [1.308, 9.606, 19.751], [10.238, 7.164, 17.868], [6.674, 1.5, 23.054], [8.424, 9.335, 21.951], [6.627, 4.327, 17.902], [1.422, 5.452, 23.427], [8.429, 10.708, 23.419], [3.205, 7.041, 17.612], [8.421, 3.234, 18.081], [1.424, 9.333, 21.951], [7.989, 10.555, 14.844], [1.288, 1.59, 19.391], [3.289, 4.388, 17.718], [4.922, 2.648, 23.481], [4.924, 4.087, 21.953], [4.928, 9.333, 21.952], [1.418, 7.894, 23.48], [6.675, 10.745, 21.47], [10.17, 6.748, 23.056], [6.67, 10.943, 19.336], [1.617, 4.304, 19.78], [1.425, 4.085, 21.951], [3.172, 6.747, 23.058], [8.379, 6.828, 19.534], [8.423, 2.648, 23.48], [6.676, 5.493, 21.472], [10.074, 10.954, 19.248], [3.767, 3.545, 14.497], [2.132, 6.141, 14.724], [5.983, 0.445, 15.724], [8.77, 3.928, 16.157], [3.686, 5.555, 15.899], [7.742, 5.802, 15.6], [8.361, 7.891, 16.097], [9.438, 2.212, 14.24], [3.194, 9.607, 18.026], [1.694, 1.554, 13.42], [6.556, 7.021, 17.717], [4.975, 1.631, 19.718], [2.599, 8.685, 13.793], [5.001, 9.597, 19.772], [2.642, 2.163, 14.737], [3.12, 9.522, 15.404], [10.074, 2.797, 15.72], [3.576, 0.719, 15.245], [1.304, 6.372, 10.788], [1.572, 8.98, 16.099], [9.878, 9.214, 15.399]]}, "notes_on_the_results": {"known_limit": "Where our DFT code holds a lanthanide's 4f shell in the core, it uses pslibrary's PAW files with an added f projector. That projector was set by agreement with VASP, so a repeat in VASP isn't wholly independent. "}, "run_times": ["melt and quench of 2 cells with the learned potential PET-MAD, 64 runs (164 atoms): 2,225 to 6,183 s each on 4 vCPUs (AMD EPYC, Intel Xeon).", "r²SCAN relaxation in our DFT code, 128 runs (164 atoms): 113 to 864 s each on 16 vCPUs (AMD EPYC, Intel Xeon).", "HSE06 single point in our DFT code, 4 runs (164 atoms): 510 to 821 s each on 16 vCPUs (AMD EPYC, Intel Xeon)."]}